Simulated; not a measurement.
{"formula": "Zr2Ni2Sn", "space_group": "P4/mbm", "property": "Bader charges", "method": {"name": "r²SCAN, with Bader's analysis of the density", "program": "our DFT code", "known_error": "In our tests on over 100 crystals, our DFT code's and VASP's mean charges of an element differed by 0.01 e in the median, and by about 0.3 e at most, in perchlorates, where our DFT code's match a calculation with all the electrons."}, "notes": ["A Bader charge is not an oxidation state: in a salt it's usually smaller, and in an alloy it also counts how the atoms share the space.", "Our own script averages the atoms' charges, and gives any maximum of the density on a bond between two like atoms of a non-metal or metalloid to those atoms.", "Electrons between the atoms, as in an electride, count as an atom's unless the density has a maximum there.", "The values leave out spin–orbit coupling.", "The remaining notes are on the crystal's structure and ground state.", "A real form can lie above another if it is made at high pressure or temperature. DFT can also misrank two forms, as r²SCAN puts rutile above anatase, and hcp Co above bcc."], "values": {"mean_charges_e": {"Zr": 1.51, "Ni": -1.2, "Sn": -0.61}, "mean_basin_volumes_Å3": {"Zr": 14.2, "Ni": 16.8, "Sn": 23.5}}, "structure": {"cell": {"a": 7.076, "c": 3.411}, "sites": [["Zr", "4g", 0.1693, 0.6693, 0], ["Ni", "4h", 0.3752, 0.8752, 0.5], ["Sn", "2b", 0, 0, 0.5]], "relaxed_in": "r²SCAN", "starting_structure": "a measured one from the Crystallography Open Database"}, "ground_state": {"method": "r²SCAN", "program": "our DFT code", "energy_above_hull_meV_per_atom": 46, "magnetic_order": "none"}, "notes_on_the_results": {"notes": ["The remaining notes are on the crystal's structure and ground state.", "Another structure of this formula, one from the Materials Project in space group P4_2/mnm, lies 9 meV per atom below the crystal."]}, "run_times": {"this_property": ["Our DFT code, r²SCAN single point with Bader charges (10 atoms, 500 k-points): 28 s on 4 vCPUs (AMD EPYC)."]}}